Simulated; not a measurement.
{"formula": "NpPtSb", "space_group": "F-43m", "property": "magnetic ground state among collinear orders", "method": {"name": "r²SCAN", "program": "dft", "known_error": "On compounds of Ce, Yb and the actinides in our tests, it told rightly whether a magnet has a net moment or is an antiferromagnet in 29 of 41, and gave moments to 30 of 43 that have no magnetic order."}, "notes": ["The moments are spins alone, and a site's is that within a sphere whose radius is about 0.4 of its atom's shortest bond.", "The values with spin–orbit coupling rest on a further run, with no atom moved and the spins started along c. All the others leave it out. A small change in an actinide's spin doesn't show that the coupling matters little.", "A partly filled 5f shell has several states in r²SCAN, and a calculation can end in one that is up to 0.1 eV per atom above the lowest, with another gap and another ranking of the magnetic orders.", "The moments on neptunium are the spins alone, without the orbital moment, which opposes the spin and is usually as large or larger. The real moments on neptunium, and their order, may be quite different, or they may vanish.", "The fillings of the 5f orbitals in these states weren't compared, so some of the difference between them may not be a coupling of the spins.", "With spin–orbit coupling a gap in r²SCAN is usually too narrow, so it needn't be nearer the real one than the gap without."], "caution": "Some of these results are doubtful; see the notes after them.", "structure": {"cell": {"a": 6.69}, "sites": [["Np", "4a", 0, 0, 0], ["Pt", "4c", 0.25, 0.25, 0.25], ["Sb", "4b", 0.5, 0.5, 0.5]], "relaxed_in": "r²SCAN", "starting_structure": "a calculated one from the Open Quantum Materials Database"}, "values": {"magnetic_order": "antiferromagnetic", "kind_of_order_is_decided_in_this_method": true, "net_moment_μB_per_formula_unit": 0.0, "site_moments_μB": {"Np": [3.6, -3.6]}, "with_spin_orbit": {"sizes_of_spin_moments_μB": {"Np": 3.44}}, "without_it_on_the_same_k_points": {"sizes_of_spin_moments_μB": {"Np": 3.6}}, "list_of_orders": [{"order": "the ground state's order (spins opposed in 2/3 of the Np–Np pairs at 4.73 Å and none at 6.70 Å)", "energy_meV_per_magnetic_atom": -22}, {"order": "spins opposed in 2/3 of the Np–Np pairs at 4.73 Å and 1/3 at 6.70 Å", "energy_meV_per_magnetic_atom": -22}, {"order": "spins opposed in half of the Np–Np pairs at 4.73 Å and all at 6.70 Å", "energy_meV_per_magnetic_atom": -19.8}, {"order": "parallel spins", "energy_meV_per_magnetic_atom": 0}]}, "ground_state": {"method": "r²SCAN", "program": "dft", "energy_above_hull_meV_per_atom": 0}, "notes_on_the_results": {"notes": ["By their coarse meshes of k-points, the list's energies can be several meV off.", "Spins are opposed in 2/3 of the Np–Np pairs at 4.73 Å and in none at 6.69 Å. The spins form alternating (100) layers, 3.3 Å apart.", "This is the lowest state found from four collinear starts. The list's distances and energies, per Np, are from rougher runs with fewer k-points, on the structure relaxed from parallel spins. With the two compared states relaxed and with the full k-points, this state lies 23 meV per Np below parallel spins.", "Without spin–orbit coupling, a narrow gap in r²SCAN of a compound of Sb, Te, Hg or Tl can be too wide as well as too narrow."]}}